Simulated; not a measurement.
{"molecule": "MoCl3(PMe3)", "what": "How trichloro(trimethylphosphine)molybdenum ionises, takes up an electron and breaks into ions, in the gas", "formula": "C3H9Cl3MoP", "ligands": {"PMe3": "trimethylphosphine"}, "about": "Each species is calculated as one molecule in vacuum, in its lowest form found. Molecules are chosen to fill series, and some have never been made.", "series": ["The ions of MCl3(PMe3), in the gas", "The ions of MoClₙ(PMe3), in the gas", "The ions of MoCl3(PMe3)ₙ, in the gas", "Ions by the loss of Cl from MCl3(PMe3), in the gas", "Ions by the loss of Cl from MoClₙ(PMe3), in the gas", "Ions by the loss of Cl from MoCl3(PMe3)ₙ, in the gas", "Ions by the loss of PMe3 from MCl3(PMe3), in the gas", "Ions by the loss of PMe3 from MoClₙ(PMe3), in the gas"], "method": {"program": "PySCF 2.15.1, with density fitting. Our own code converges most of its orbitals, by direct minimisation, moves the atoms, and does some of its sums in a faster order.", "structures": "Relaxed in ωB97X-D3(BJ) and def2-TZVP (def2-SVP on C and H past 12 atoms), with core potentials beyond Kr, and with diffuse s and p functions for an anion. Differences of its forces gave the harmonic vibrations. Hirshfeld's charges and spins rest on spherical, spin-restricted Hartree–Fock atoms in their ground configurations, with fractional fillings.", "search": "A neutral's shapes, conformers and spins were searched with the learned potential OrbMol-v2, and then with DFT. Each ion was relaxed in its likely spins, first in def2-SVP, from the neutral's structure, from forms that the potential proposed and, with up to 8 atoms, from stretched and bent ones. It's the lowest form that any start reached, even if its bonds changed. Other isomers weren't searched for, and may lie lower.", "energies": "Differences of single points on those structures, with all electrons and scalar relativity (X2C), in x2c-TZVPPall with diffuse s, p and d functions (on H, x2c-TZVPall with a diffuse s). Each electronic state is the lowest found in ωB97X-D3(BJ), and the other methods start from it. Open shells are unrestricted, and so is a singlet where that was found to lower it. The main method is ωB97M-V, whose VV10 term is added after convergence, and B2GP-PLYP is a double hybrid. Each species has the spin that is lowest in ωB97M-V, unless all three other functionals put another lower. PBE0, and r²SCAN more so, tend to spread a hole or an extra electron too widely, which makes such ions too stable. An anion counts only if it holds its electron, in ωB97M-V and at its own structure, since the energy of one that doesn't depends on the basis.", "shared_terms": "Every method's value includes the same spin–orbit shift, from two-component X2C with Boettger's screening, in a split-valence basis, with 30% exact and 70% non-collinear Slater exchange, whose spin part is scaled where a transition metal's spin would otherwise change. In tests that scaling itself lowered a state by up to 0.14 eV (2% of an ionisation energy), and which states had it isn't recorded. The shift can also miss much of a degenerate level's lowering, which matters most in small radicals of heavy metals. Adiabatic values and thresholds are for 0 K, with the same unscaled zero-point energies. Vertical ones have none. An affinity is positive where the anion lies below the neutral.", "neutrals_whose_search_was_refined_in_PBE0-D3(BJ)_in_dft": ["MoCl3", "PMe3"]}, "checks_against_measurements": ["On 24 measured vertical ionisation energies of transition metals' compounds (d⁰ and d¹⁰ halides and oxides, metallocenes and two carbonyls), ωB97M-V is off by a mean of 0.22 eV (2.3%), which passes the limit of 5% that was set beforehand, as do its trends. It had no case like this one, so this counts as unchecked.", "On 23 measured adiabatic ionisation energies of transition metals' compounds (small oxides, carbonyls, Cp compounds and three monofluorides), ωB97M-V is off by a mean of 0.22 eV (2.9%), which passes the limit of 5% that was set beforehand, as do its trends. It had no case like this one, so this counts as unchecked.", "On 36 measured adiabatic electron affinities of transition metals' compounds (mostly oxides and carbonyls, with only two halides), ωB97M-V is off by a mean of 0.20 eV (9.8%), which passes the limit of 12% that was set beforehand, as do its trends. It had no case like this one, so this counts as unchecked.", "On 14 measured vertical detachment energies (two thirds of them of metal halides' closed-shell anions), ωB97M-V is off by a mean of 0.13 eV (2.7%), but that is too few to judge. It gave no value for 1 more. Its mean signed error is -2.0%, and its largest is 0.22 eV. Its differences between related molecules are 17% off, and 5 of the 5 that are clearly not zero have the right sign. The other methods' mean errors are PBE0-D3(BJ) 11.1% on 14, r²SCAN-D4 15.0% on 14, B2GP-PLYP-D3(BJ) 5.4% on 14, CCSD(T) 1.2% on 14.", "On 16 measured thresholds of dissociative ionisation (of halomethanes, three hydrides and three carbonyls), ωB97M-V is off by a mean of 0.25 eV (2.1%), which passes the limit of 3% that was set beforehand, as do its trends. It had no case like this one, so this counts as unchecked.", "Vertical affinities and the other thresholds have no check of their own."], "check_of_the_search": "120 of these molecules, of up to 25 atoms, were drawn at random and calculated again from other starts, with twice the search. Of 63 main-group ones, 59 kept their ionisation energies and adiabatic affinity within 0.05 eV (about 0.5% of an ionisation energy), and in 1 a value changed by over 0.2 eV or only one search found the ion. Of 57 with a transition metal, 54 kept their ionisation energies and adiabatic affinity within 0.05 eV (about 0.5% of an ionisation energy), and in none a value changed by over 0.2 eV or only one search found the ion.", "check_in_a_second_code": "Psi4 1.11 repeated ωB97M-V's single points for 56 small molecules drawn at random, from its own first guess and with no search for the electronic state. Of 99 adiabatic ionisation energies and affinities, 88 agree within 0.02 eV (about 0.2% of an ionisation energy, or 1% of an affinity), and 9 differ by over 0.1 eV. In 8 of those Psi4's total energies are the higher, as they would be if it stopped in a higher state. The median difference is 0.3 meV. ", "doubts": ["Some of these results are doubtful; see the notes after them."], "ionisation": {"vertical_ionisation_energy": {"eV": {"ωB97M-V": 7.21, "PBE0-D3(BJ)": 7.05, "r²SCAN-D4": 6.85, "B2GP-PLYP-D3(BJ)": 6.95}, "agreement": "They agree on its sign, and span 0.36 eV (5% of ωB97M-V's).", "of_which_eV": {"spin–orbit": 0.0}}, "adiabatic_ionisation_energy": {"eV": {"ωB97M-V": 6.66, "PBE0-D3(BJ)": 6.49, "r²SCAN-D4": 6.36, "B2GP-PLYP-D3(BJ)": 6.41}, "agreement": "They agree on its sign, and span 0.30 eV (5% of ωB97M-V's).", "of_which_eV": {"zero-point": 0.02, "spin–orbit": 0.0}}, "the_ion's_relaxation_from_the_neutral's_structure_in_ωB97M-V_eV": -0.57, "the_orbital_that_is_emptied_in_ωB97M-V": {"percent_on": {"Mo 4d": 63, "Cl 3p": 30, "beyond the free atoms' filled and partly filled shells": 4}, "rms_radius_Å": 1.7, "without_that_electron_it_is_a": "triplet"}}, "attachment": {"vertical_electron_affinity": {"eV": {"ωB97M-V": 1.22, "PBE0-D3(BJ)": 1.05, "r²SCAN-D4": 0.96, "B2GP-PLYP-D3(BJ)": 1.11}, "agreement": "They agree on its sign, and span 0.26 eV (21% of ωB97M-V's).", "of_which_eV": {"spin–orbit": 0.04}}, "adiabatic_electron_affinity": {"eV": {"ωB97M-V": 2.25, "PBE0-D3(BJ)": 2.11, "r²SCAN-D4": 2.03, "B2GP-PLYP-D3(BJ)": 2.09}, "agreement": "They agree on its sign, and span 0.22 eV (10% of ωB97M-V's).", "of_which_eV": {"zero-point": 0.02, "spin–orbit": 0.0}}, "anion's_vertical_detachment_energy": {"eV": {"ωB97M-V": 3.01, "PBE0-D3(BJ)": 2.9, "r²SCAN-D4": 2.79, "B2GP-PLYP-D3(BJ)": 2.91}, "agreement": "They agree on its sign, and span 0.22 eV (7% of ωB97M-V's).", "of_which_eV": {"spin–orbit": -0.01}}, "the_ion's_relaxation_from_the_neutral's_structure_in_ωB97M-V_eV": -1.05, "the_extra_electron's_orbital_in_the_relaxed_anion_in_ωB97M-V": {"percent_on": {"Mo 4d": 70, "Cl 3p": 26}, "rms_radius_Å": 1.7, "without_that_electron_it_is_a": "quartet"}}, "breaking": {"a_threshold_is": "The least energy that an electron has to bring, for two parts at rest in their lowest forms. An ion can appear later than that, since no barrier or rate of breaking is calculated, and attachment happens only at the molecule's resonances, which aren't calculated either. A negative threshold means that the step gives out energy. To break a bond into neutrals or an ion pair, an electron usually has to excite the molecule first, which can take several eV more than the energy given. Only the breaks that are listed were calculated, and another, such as one within a ligand or the loss of H2 or HX, may need less.", "breaks": [{"parts": [{"species": "MoCl2(PMe3)", "name": "dichloro(trimethylphosphine)molybdenum", "spins": {"MoCl2(PMe3)": "quintet", "MoCl2(PMe3)⁺": "quartet", "MoCl2(PMe3)⁻": "sextet"}, "in_ωB97M-V_eV": {"adiabatic ionisation energy": 6.9, "adiabatic electron affinity": 0.87}}, {"species": "Cl", "name": "chlorine atom", "spins": {"Cl": "doublet", "Cl⁺": "triplet", "Cl⁻": "singlet"}, "in_ωB97M-V_eV": {"adiabatic ionisation energy": 12.99, "adiabatic electron affinity": 3.59}}], "thresholds": [{"bond dissociation energy at 0 K": "MoCl3(PMe3) → MoCl2(PMe3) + Cl", "eV": {"ωB97M-V": 3.6, "PBE0-D3(BJ)": 3.61, "r²SCAN-D4": 3.76, "B2GP-PLYP-D3(BJ)": 3.68}, "agreement": "They agree on its sign, and span 0.16 eV (4% of ωB97M-V's).", "of_which_eV": {"zero-point": -0.04, "spin–orbit": -0.03}}, {"dissociative ionisation": "e⁻ + MoCl3(PMe3) → MoCl2(PMe3)⁺ + Cl + 2 e⁻", "eV": {"ωB97M-V": 10.5, "PBE0-D3(BJ)": 10.4, "r²SCAN-D4": 10.42, "B2GP-PLYP-D3(BJ)": 10.44}, "agreement": "They agree on its sign, and span 0.10 eV (1% of ωB97M-V's).", "of_which_eV": {"zero-point": -0.03, "spin–orbit": -0.04}, "dissociation_energy_of_MoCl3(PMe3)⁺_into_these_in_ωB97M-V_eV": 3.84}, {"dissociative ionisation": "e⁻ + MoCl3(PMe3) → MoCl2(PMe3) + Cl⁺ + 2 e⁻", "eV": {"ωB97M-V": 16.58, "PBE0-D3(BJ)": 16.59, "r²SCAN-D4": 16.79, "B2GP-PLYP-D3(BJ)": 16.57}, "agreement": "They agree on its sign, and span 0.22 eV (1% of ωB97M-V's).", "of_which_eV": {"zero-point": -0.04, "spin–orbit": -0.01}, "dissociation_energy_of_MoCl3(PMe3)⁺_into_these_in_ωB97M-V_eV": 9.92}, {"dissociative attachment": "e⁻ + MoCl3(PMe3) → MoCl2(PMe3)⁻ + Cl", "eV": {"ωB97M-V": 2.72, "PBE0-D3(BJ)": 2.79, "r²SCAN-D4": 2.86, "B2GP-PLYP-D3(BJ)": 2.87}, "agreement": "They agree on its sign, and span 0.15 eV (6% of ωB97M-V's).", "of_which_eV": {"zero-point": -0.07, "spin–orbit": -0.03}, "dissociation_energy_of_MoCl3(PMe3)⁻_into_these_in_ωB97M-V_eV": 4.98}, {"dissociative attachment": "e⁻ + MoCl3(PMe3) → MoCl2(PMe3) + Cl⁻", "eV": {"ωB97M-V": 0.01, "PBE0-D3(BJ)": 0.09, "r²SCAN-D4": 0.19, "B2GP-PLYP-D3(BJ)": 0.17}, "agreement": "They leave its sign open, as one is within 0.05 eV of zero, and span 0.18 eV.", "of_which_eV": {"zero-point": -0.04, "spin–orbit": 0.01}, "dissociation_energy_of_MoCl3(PMe3)⁻_into_these_in_ωB97M-V_eV": 2.26}, {"ion pair": "e⁻ + MoCl3(PMe3) → MoCl2(PMe3)⁺ + Cl⁻ + e⁻", "eV": {"ωB97M-V": 6.91, "PBE0-D3(BJ)": 6.88, "r²SCAN-D4": 6.85, "B2GP-PLYP-D3(BJ)": 6.93}, "agreement": "They agree on its sign, and span 0.08 eV (1% of ωB97M-V's).", "of_which_eV": {"zero-point": -0.03, "spin–orbit": 0.0}}]}, {"parts": [{"species": "MoCl3", "name": "molybdenum trichloride", "spins": {"MoCl3": "quartet", "MoCl3⁺": "triplet", "MoCl3⁻": "quintet"}, "in_ωB97M-V_eV": {"adiabatic ionisation energy": 9.11, "adiabatic electron affinity": 2.52}}, {"species": "PMe3", "name": "trimethylphosphine", "spins": {"PMe3": "singlet", "PMe3⁺": "doublet"}, "in_ωB97M-V_eV": {"adiabatic ionisation energy": 7.79}, "notes": ["No form of PMe3⁻ was found that holds its electron and lies less than 1 eV above PMe3, in ωB97X-D3(BJ) and without zero-point energy."]}], "thresholds": [{"bond dissociation energy at 0 K": "MoCl3(PMe3) → MoCl3 + PMe3", "eV": {"ωB97M-V": 1.44, "PBE0-D3(BJ)": 1.56, "r²SCAN-D4": 1.52, "B2GP-PLYP-D3(BJ)": 1.62}, "agreement": "They agree on its sign, and span 0.18 eV (13% of ωB97M-V's).", "of_which_eV": {"zero-point": -0.06, "spin–orbit": 0.0}}, {"dissociative ionisation": "e⁻ + MoCl3(PMe3) → MoCl3⁺ + PMe3 + 2 e⁻", "eV": {"ωB97M-V": 10.55, "PBE0-D3(BJ)": 10.54, "r²SCAN-D4": 10.29, "B2GP-PLYP-D3(BJ)": 10.48}, "agreement": "They agree on its sign, and span 0.26 eV (2% of ωB97M-V's).", "of_which_eV": {"zero-point": -0.05, "spin–orbit": -0.01}, "dissociation_energy_of_MoCl3(PMe3)⁺_into_these_in_ωB97M-V_eV": 3.89}, {"dissociative ionisation": "e⁻ + MoCl3(PMe3) → MoCl3 + PMe3⁺ + 2 e⁻", "eV": {"ωB97M-V": 9.24, "PBE0-D3(BJ)": 9.14, "r²SCAN-D4": 9.03, "B2GP-PLYP-D3(BJ)": 9.3}, "agreement": "They agree on its sign, and span 0.27 eV (3% of ωB97M-V's).", "of_which_eV": {"zero-point": -0.07, "spin–orbit": 0.0}, "dissociation_energy_of_MoCl3(PMe3)⁺_into_these_in_ωB97M-V_eV": 2.57}, {"dissociative attachment": "e⁻ + MoCl3(PMe3) → MoCl3⁻ + PMe3", "eV": {"ωB97M-V": -1.07, "PBE0-D3(BJ)": -0.83, "r²SCAN-D4": -0.79, "B2GP-PLYP-D3(BJ)": -0.78}, "agreement": "They agree on its sign, and span 0.29 eV (27% of ωB97M-V's).", "of_which_eV": {"zero-point": -0.09, "spin–orbit": 0.0}, "dissociation_energy_of_MoCl3(PMe3)⁻_into_these_in_ωB97M-V_eV": 1.18}, {"ion pair": "e⁻ + MoCl3(PMe3) → MoCl3⁻ + PMe3⁺ + e⁻", "eV": {"ωB97M-V": 6.72, "PBE0-D3(BJ)": 6.74, "r²SCAN-D4": 6.72, "B2GP-PLYP-D3(BJ)": 6.9}, "agreement": "They agree on its sign, and span 0.18 eV (3% of ωB97M-V's).", "of_which_eV": {"zero-point": -0.1, "spin–orbit": 0.0}}]}], "notes": ["In ωB97M-V the lowest dissociative ionisation here is e⁻ + MoCl3(PMe3) → MoCl3 + PMe3⁺ + 2 e⁻, at 9.24 eV. It's the lowest in the other methods too.", "In ωB97M-V the lowest dissociative attachment here is e⁻ + MoCl3(PMe3) → MoCl3⁻ + PMe3, at -1.07 eV. It's the lowest in the other methods too."]}, "structures": [{"species": "MoCl3(PMe3)", "spin": "quartet", "⟨S²⟩_in_ωB97M-V": 3.77, "spins_relaxed": ["doublet", "quartet"], "electronic_energies_of_other_low_spins_over_this_one_eV": {"doublet": {"ωB97M-V": 0.04, "PBE0-D3(BJ)": 0.12, "r²SCAN-D4": 0.14, "B2GP-PLYP-D3(BJ)": 0.04}}, "starts_relaxed": {"by the learned potential": 66, "by DFT": 4}, "in_ωB97X-D3(BJ)": {"parts": [{"part": "Mo", "count": 1, "Hirshfeld_charge_e": 0.46, "Hirshfeld_spin": 2.41}, {"part": "Cl", "count": 2, "distances_Å": {"Mo–Cl": 2.312}, "Hirshfeld_charge_e": -0.28, "Hirshfeld_spin": 0.17}, {"part": "Cl", "count": 1, "distances_Å": {"Mo–Cl": 2.326}, "Hirshfeld_charge_e": -0.28, "Hirshfeld_spin": 0.13}, {"part": "PMe3", "count": 1, "distances_Å": {"Mo–P": 2.387}, "Hirshfeld_charge_e": 0.4, "Hirshfeld_spin": 0.11}], "angles_degrees": {"Cl–Mo–Cl": [95, 132], "Cl–Mo–P": [93]}, "zero_point_energy_eV": 3.246, "atoms_Å": "Mo 0.000 0.000 0.000; Cl 0.219 0.073 -2.300; Cl -1.247 -1.946 0.042; Cl 1.016 1.228 1.694; C -3.161 0.870 -1.246; P -1.941 1.389 -0.021; C -1.546 3.112 -0.399; C -2.795 1.399 1.572; H -3.458 -0.165 -1.028; H -2.692 0.891 -2.239; H -4.039 1.532 -1.224; H -2.456 3.730 -0.411; H -1.058 3.153 -1.384; H -0.846 3.491 0.358; H -3.088 0.368 1.819; H -3.688 2.040 1.535; H -2.104 1.764 2.344"}}, {"species": "MoCl3(PMe3)⁺", "spin": "triplet", "⟨S²⟩_in_ωB97M-V": 2.01, "spins_relaxed": ["singlet", "triplet", "quintet"], "electronic_energies_of_other_low_spins_over_this_one_eV": {"singlet": {"ωB97M-V": 0.35, "PBE0-D3(BJ)": 0.35, "r²SCAN-D4": 0.34, "B2GP-PLYP-D3(BJ)": 0.35, "note": "This is a mixture of spins (⟨S²⟩ is 1.00 in ωB97M-V), so the pure singlet's gap may differ much. It's probably about twice as large."}}, "starts_relaxed": {"by the learned potential": 44, "by DFT": 5}, "in_ωB97X-D3(BJ)": {"parts": [{"part": "Mo", "count": 1, "Hirshfeld_charge_e": 0.61, "Hirshfeld_spin": 1.57}, {"part": "Cl", "count": 3, "distances_Å": {"Mo–Cl": 2.205}, "Hirshfeld_charge_e": -0.07, "Hirshfeld_spin": 0.12}, {"part": "PMe3", "count": 1, "distances_Å": {"Mo–P": 2.394}, "Hirshfeld_charge_e": 0.6, "Hirshfeld_spin": 0.07}], "angles_degrees": {"Cl–Mo–Cl": [119, 120], "Cl–Mo–P": [94]}, "zero_point_energy_eV": 3.271, "atoms_Å": "Mo 0.000 0.000 0.000; Cl 0.494 0.432 -2.105; Cl -1.140 -1.821 0.496; Cl 1.048 1.091 1.603; C -3.126 0.903 -1.195; P -1.919 1.431 0.030; C -1.452 3.130 -0.337; C -2.710 1.404 1.646; H -3.449 -0.125 -0.978; H -2.677 0.937 -2.197; H -3.998 1.574 -1.162; H -2.349 3.767 -0.320; H -0.988 3.180 -1.333; H -0.735 3.488 0.414; H -3.032 0.381 1.885; H -3.587 2.069 1.634; H -2.001 1.749 2.412"}}, {"species": "MoCl3(PMe3)⁻", "spin": "quintet", "⟨S²⟩_in_ωB97M-V": 6.01, "spins_relaxed": ["singlet", "triplet", "quintet"], "electronic_energies_of_other_low_spins_over_this_one_eV": {"singlet": {"ωB97M-V": 0.54, "PBE0-D3(BJ)": 0.61, "r²SCAN-D4": 0.59, "B2GP-PLYP-D3(BJ)": 0.37}, "triplet": {"ωB97M-V": 0.6, "PBE0-D3(BJ)": 0.66, "r²SCAN-D4": 0.62, "B2GP-PLYP-D3(BJ)": 0.57}}, "starts_relaxed": {"by the learned potential": 60, "by DFT": 7}, "in_ωB97X-D3(BJ)": {"parts": [{"part": "Mo", "count": 1, "Hirshfeld_charge_e": 0.22, "Hirshfeld_spin": 3.44}, {"part": "Cl", "count": 1, "distances_Å": {"Mo–Cl": 2.431}, "Hirshfeld_charge_e": -0.42, "Hirshfeld_spin": 0.13}, {"part": "Cl", "count": 1, "distances_Å": {"Mo–Cl": 2.41}, "Hirshfeld_charge_e": -0.45, "Hirshfeld_spin": 0.12}, {"part": "Cl", "count": 1, "distances_Å": {"Mo–Cl": 2.45}, "Hirshfeld_charge_e": -0.41, "Hirshfeld_spin": 0.12}, {"part": "PMe3", "count": 1, "distances_Å": {"Mo–P": 2.492}, "Hirshfeld_charge_e": 0.06, "Hirshfeld_spin": 0.19}], "angles_degrees": {"Cl–Mo–Cl": [95, 169], "Cl–Mo–P": [82, 88, 177]}, "zero_point_energy_eV": 3.222, "atoms_Å": "Mo 0.000 0.000 0.000; Cl -1.101 -1.105 -1.865; Cl 1.844 -1.547 0.120; Cl 0.760 1.396 1.865; C -3.174 1.522 -1.257; P -1.844 1.677 -0.022; C -1.289 3.399 -0.255; C -2.772 1.787 1.545; H -3.652 0.539 -1.141; H -2.729 1.543 -2.261; H -3.921 2.326 -1.153; H -2.125 4.112 -0.172; H -0.823 3.494 -1.247; H -0.528 3.614 0.509; H -3.275 0.827 1.731; H -3.521 2.595 1.521; H -2.048 1.962 2.353"}}], "notes_on_the_results": {"doubts": ["The doublet of MoCl3(PMe3) lies too close to its quartet to be sure of its spin.", "The methods disagree on the spin of MoCl2(PMe3)⁻: the quartet is lower in B2GP-PLYP-D3(BJ), by up to 0.13 eV. The relaxed MoCl2(PMe3)⁻ is taken as the sextet in every method."]}, "run_times": ["search over shapes, conformers and spins, with the learned potential OrbMol-v2, 2 runs (16 to 17 atoms): 67 to 96 s each on 4 vCPUs (AMD EPYC).", "ωB97X-D3(BJ) relaxations of a neutral species, with its vibrations, and its single points in four functionals and with spin–orbit coupling, and its ions at that structure, its Hartree–Fock orbitals and its dipole in small fields, in PySCF, 2 runs (16 to 17 atoms): 3,001 to 4,544 s each on 8 vCPUs (AMD EPYC).", "search over the ions' shapes, conformers and spins, with the learned potential OrbMol-v2, 4 runs (4 to 17 atoms): 19 to 123 s each on 4 vCPUs (AMD EPYC, Intel Xeon).", "ωB97X-D3(BJ) relaxations of a cation, with its vibrations, and its single points in four functionals and with spin–orbit coupling, in PySCF, 2 runs (16 to 17 atoms): 1,853 to 2,892 s each on 8 vCPUs (AMD EPYC, Intel Xeon).", "ωB97X-D3(BJ) relaxations of an anion, with its vibrations, and its single points in four functionals and with spin–orbit coupling, in PySCF, 2 runs (16 to 17 atoms): 2,593 to 4,222 s each on 8 vCPUs (AMD EPYC).", "ωB97X-D3(BJ) relaxations of a neutral species, with its vibrations, and its single points in four functionals and with spin–orbit coupling, and its ions at that structure, its Hartree–Fock orbitals and its dipole in small fields, in PySCF, 3 runs (1 to 13 atoms): 20 to 894 s each on 4 vCPUs (AMD EPYC).", "ωB97X-D3(BJ) relaxations of a cation, with its vibrations, and its single points in four functionals and with spin–orbit coupling, in PySCF, 3 runs (1 to 13 atoms): 14 to 843 s each on 4 vCPUs (AMD EPYC).", "ωB97X-D3(BJ) relaxations of an anion, with its vibrations, and its single points in four functionals and with spin–orbit coupling, in PySCF, 2 runs (1 to 4 atoms): 13 to 785 s each on 4 vCPUs (AMD EPYC).", "ωB97X-D3(BJ) relaxations of an anion, in PySCF (13 atoms): 48 s on 4 vCPUs (AMD EPYC)."]}